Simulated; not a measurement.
{"formula": "SrZn7Al5", "space_group": "Imm2", "property": "plasma frequency and Fermi velocity", "method": {"name": "r²SCAN", "program": "The DFT code and BoltzTraP2 26.3.1", "known_error": "In our tests on 28 metals, its plasma frequencies missed the measured ones by 13% in the median and were mostly too high, most of all in the magnets Fe and FeSn, at 1.7 and 2.6 times the measured."}, "notes": ["BoltzTraP2 interpolated the bands from 8092 irreducible k-points. The sums over the Fermi surface are at 300 K, without spin–orbit coupling. The plasma frequency is Drude's, unscreened. All electrons are taken to have one mean free path λ, which isn't calculated. Correlations that make electrons heavier are left out."], "values": {"plasma_frequency_eV": 5.53, "rms_fermi_velocity_1e5_m_per_s": 8.13, "resistivity_times_mean_free_path_1e-16_ohm_m2": 14.1, "lowest_plasma_frequency_eV": 4.58, "highest_plasma_frequency_eV": 6.51, "resistivity_times_mean_free_path_along_best_axis_1e-16_ohm_m2": 11.2, "resistivity_times_mean_free_path_along_worst_axis_1e-16_ohm_m2": 19.0}, "structure": {"cell": {"a": 5.559, "b": 8.964, "c": 8.853}, "sites": [["Sr", "2a", 0, 0, 0], ["Zn", "2a", 0, 0, 0.3533], ["Zn", "2a", 0, 0, 0.6411], ["Zn", "2b", 0, 0.5, 0.278], ["Zn", "4d", 0, 0.275, 0.4993], ["Zn", "4d", 0, 0.3564, 0.9973], ["Al", "2b", 0, 0.5, 0.728], ["Al", "8e", 0.2484, 0.2549, 0.2478]], "relaxed_in": "r²SCAN", "starting_structure": "a calculated one from the Alexandria database"}, "ground_state": {"method": "r²SCAN", "program": "dft", "energy_above_hull_meV_per_atom": 89, "magnetic_order": "none"}, "notes_on_the_results": {"notes": ["The plasma frequency is 6.51 eV along a, 5.34 along b and 4.58 along c, with a root mean square of 5.53. On their own k-mesh, these sums have 0.30 states per eV and atom at the Fermi level.", "The resistivity times λ is 11.2 × 10⁻¹⁶ Ω m² along a, 14.1 along b and 19.0 along c, with a harmonic mean of 14.1."]}, "run_times": {"this_property": ["r²SCAN single point with band energies, 15 runs (13 atoms, 256 k-points): from 13 s (bands at 59 k-points) to 87 s (bands at 2,023 k-points) on 16 vCPUs (AMD EPYC), summing to 11 min.", "BoltzTraP2, band interpolation and Boltzmann transport, 5 runs (13 atoms, 8 bands): from 8 s (59 irreducible k-points) to 67 s (2,811 irreducible k-points) on 4 vCPUs (AMD EPYC), summing to 1.9 min.", "BoltzTraP2, band interpolation and Boltzmann transport (13 atoms, 8 bands, 8,092 irreducible k-points): 4.4 min on 32 vCPUs (AMD EPYC).", "Together these used 5.3 vCPU-hours."]}}